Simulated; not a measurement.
{"formula": "Sr3ZnRu2O9", "space_group": "P-3m1", "property": "electric field gradients and quadrupole couplings", "method": {"name": "r²SCAN", "program": "dft", "known_error": "In our tests on 74 crystals, none a known magnet or with a U, 83 quadrupole couplings lay typically 10% from the measured ones, but small ones can be far off, and in four salts with nearly degenerate d orbitals Fe's Mössbauer splittings were mostly 1.6 to 3 times too large."}, "notes": ["The gradients are for atoms at rest. Vzz is the tensor's principal value of largest size. A coupling is the size of eQVzz/h, for the isotope's tabulated quadrupole moment Q (Stone, IAEA, INDC(NDS)-0833, 2021). A site's number counts its element's sites in the structure's order.", "The gradients are those of the magnetic state, whose order, uneven filling of the orbitals or slight distortion can give a site a gradient or an asymmetry that the structure's symmetry forbids. Where it makes a site's atoms differ, the largest is given. An NQR line leaves out the hyperfine field of that order, which would split it.", "The remaining notes are on the crystal's structure and ground state.", "r²SCAN can choose the wrong magnetic order, or give one to a crystal that really has none."], "caution": "The crystal's structure or ground state is in some doubt; see the notes after the results.", "structure": {"cell": {"a": 5.571, "c": 6.833}, "sites": [["Sr", "1a", 0, 0, 0], ["Sr", "2d", "1/3", "2/3", 0.3388], ["Zn", "1b", 0, 0, 0.5], ["Ru", "2d", "1/3", "2/3", 0.8302], ["O", "3e", 0.5, 0, 0], ["O", "6i", 0.1714, 0.8286, 0.6737]], "relaxed_in": "r²SCAN", "starting_structure": "a calculated one from the Alexandria database"}, "values": {"sites": {"Sr1": {"Vzz_1e21_V_per_m2": -1.11, "asymmetry": 0.0, "isotope": "87Sr", "quadrupole_coupling_size_MHz": 8.15, "highest_NQR_line_MHz": 1.36}, "Sr2": {"Vzz_1e21_V_per_m2": 0.69, "asymmetry": 0.0, "isotope": "87Sr", "quadrupole_coupling_size_MHz": 5.11, "highest_NQR_line_MHz": 0.852}, "Zn": {"Vzz_1e21_V_per_m2": -0.087, "asymmetry": 0.0, "Vzz_axis": "along c", "isotope": "67Zn", "quadrupole_coupling_size_MHz": 0.257, "highest_NQR_line_MHz": 0.077}, "Ru": {"Vzz_1e21_V_per_m2": -0.44, "asymmetry": 0.0, "isotope": "101Ru", "quadrupole_coupling_size_MHz": 4.93, "highest_NQR_line_MHz": 1.48}, "O1": {"Vzz_1e21_V_per_m2": 8.83, "asymmetry": 0.0, "isotope": "17O", "quadrupole_coupling_size_MHz": 5.47, "highest_NQR_line_MHz": 1.64}, "O2": {"Vzz_1e21_V_per_m2": 8.98, "asymmetry": 0.01, "isotope": "17O", "quadrupole_coupling_size_MHz": 5.56, "highest_NQR_line_MHz": 1.67}}}, "ground_state": {"method": "r²SCAN", "program": "dft", "energy_above_hull_meV_per_atom": 8, "magnetic_order": "antiferromagnetic"}, "notes_on_the_results": {"notes": ["The remaining notes are on the crystal's structure and ground state.", "The crystal lies 8 meV per atom above another structure of this formula, one built by analogy with a form of Sr₃CaRu₂O₉, in space group P2_1/c.", "Without a U, the gap in r²SCAN of a compound with moments on an open d shell can be several times too narrow.", "The ground state leaves out spin–orbit coupling, which is strong on Ru, and can change or remove the moments, and with them the order and any gap."]}, "run_times": {"this_property": ["r²SCAN single point with electric field gradients (15 atoms, 288 k-points, spin-polarised): 23 s on 16 vCPUs (AMD EPYC)."]}}